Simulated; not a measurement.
{"formula": "Rb2CuAuBr6", "space_group": "I4/mmm", "property": "relaxed structure and formation energy", "method": {"name": "r²SCAN+rVV10", "program": "dft"}, "notes": ["A learned potential took the relaxation's first steps, and DFT finished it. No distortion of lower symmetry was looked for, except any that an order of spins or orbitals brings, so the crystal may be unstable against one.", "The values with spin–orbit coupling rest on a further run, with no atom moved. All the others leave it out.", "The hull is built from a list of measured and predicted phases of these elements, in the same method. Most of those were relaxed by a learned potential and then loosely by DFT, which in a few left the potential's cell as it was.", "In our tests the cohesive energies of 22 transition metals missed by 0.4 eV per atom on average, and a compound carries its elements' errors in proportion.", "A label such as Br1 counts that element's sites, in the structure's order.", "The formation energy is relative to bcc Rb, fcc Cu, fcc Au and solid Br₂.", "Our list of phases has no other structure of this formula, so none was compared.", "r²SCAN binds monovalent Cu in halides too weakly against divalent Cu and the metal, by 0.3 to 0.5 eV for each Cu atom in our tests against measurement. So it makes the real CuCl, CuBr and CuI unstable, and halides with less Cu too stable.", "r²SCAN+rVV10 puts Cu's and Ag's filled d levels too high, so such a compound's gap is typically 1 to 2 eV too narrow, and can close."], "caution": "Some of these results are doubtful; see the notes after them.", "values": {"formation_energy_eV_per_atom": -1.022, "energy_above_hull_meV_per_atom": 0, "cohesive_energy_eV_per_atom": 2.87, "band_gap_eV": 0.29, "gap_is_direct": false, "least_direct_gap_eV": 0.35, "density_g_per_cm3": 5.01, "volume_Å3_per_atom": 30.16, "magnetic_order": "none", "formation_energy_with_spin_orbit_eV_per_atom": -1.019, "band_gap_with_spin_orbit_eV": 0.31, "least_direct_gap_with_spin_orbit_eV": 0.37, "dimensions_of_bonding": 3, "is_polar": false, "nearest_neighbours_Å": {"Cu–Br": 2.32, "Au–Br": 2.5, "Rb–Br": 3.73}, "neighbours": {"Rb": "12 Br (4 at 3.73 and 8 at 3.79 Å) [RbBr₁₂ cuboctahedron]", "Cu": "6 Br (2 at 2.32 and 4 at 2.75 Å, the nearest two 180° apart) [CuBr₆ octahedron, uneven bonds]", "Au": "6 Br (4 at 2.50 and 2 at 3.16 Å) [AuBr₄ square]", "Br1": "1 Cu at 2.32 Å, 1 Au at 3.16 Å (Cu–Br–Au 180°) and 4 Rb at 3.73 Å", "Br2": "1 Au at 2.50 Å, 1 Cu at 2.75 Å (Au–Br–Cu 180°) and 4 Rb at 3.79 Å"}, "lowest_mixture_of_other_formulas": [{"formula": "RbAuBr3", "space_group": "C2/m", "share_of_atoms": 0.5, "formation_energy_eV_per_atom": -0.961, "structure_is_from": "the Materials Project"}, {"formula": "RbCuBr3", "space_group": "I4/mcm", "share_of_atoms": 0.5, "formation_energy_eV_per_atom": -1.071, "structure_is_from": "OQMD"}], "energy_above_that_mixture_meV_per_atom": -5}, "structure": {"cell": {"a": 7.419, "c": 10.958}, "sites": [["Rb", "4d", 0, 0.5, 0.25], ["Cu", "2a", 0, 0, 0], ["Au", "2b", 0, 0, 0.5], ["Br", "4e", 0, 0, 0.2115], ["Br", "8h", 0.2619, 0.2619, 0]], "relaxed_in": "r²SCAN+rVV10", "before_relaxation": {"source": "a calculated one from the Open Quantum Materials Database", "space_group": "I4/mmm", "cell": {"a": 7.674, "c": 11.398}, "sites": [["Rb", "4d", 0, 0.5, 0.25], ["Cu", "2a", 0, 0, 0], ["Au", "2b", 0, 0, 0.5], ["Br", "4e", 0, 0, 0.2028], ["Br", "8h", 0.2677, 0.2677, 0]]}}, "notes_on_the_results": {"notes": ["With a gap as narrow as this crystal's, r²SCAN+rVV10 can put the wrong valley lowest, as it does in Ge.", "Through its 6 Br, Cu shares corners with 6 Au. Through its 6 Br, Au shares corners with 6 Cu. That count leaves out Rb.", "The relaxed crystal is itself among the listed phases, one from Alexandria.", "No moments survive from a start with parallel spins.", "The band gap is indirect, from a point near k = (0.36, 0, 0) to a point near k = (0.49, 0, 0). At their nearest, the two edges' k-points lie 0.11 Å⁻¹ apart. The least direct gap lies at a point near k = (0.44, 0, 0). Here k is in the reciprocal axes of the conventional cell.", "Spin–orbit coupling changes the gap by at most a third, and on average narrows the direct gaps by under a third of the least one, so the bands are taken not to be inverted by it."], "on_the_method": {"known_error": "On compounds with a large volume per atom in our tests, it missed measured formation enthalpies by 0.06 eV per atom and volumes by 1.7% on average. Its competing phases and elements may have used any of our builds. Put on one zero, their energies agreed within 0.13 meV per atom in nine of ten, but about one magnetic run in fifty ended in another state."}}, "run_times": {"relaxation_and_ground_state": ["The learned potential PET-MAD, first guess at the structure, which DFT may not use (10 atoms): 11 s on 4 vCPUs (Intel Xeon).", "r²SCAN+rVV10 single point, 6 runs (10 atoms): from 5 s (3×3×3 k-mesh, spin-polarised) to 16 s (128 k-points) on 4 vCPUs (AMD EPYC), summing to 54 s.", "r²SCAN+rVV10 relaxation (10 atoms, 75 k-points, 6 steps): 9 s on 16 vCPUs (AMD EPYC).", "r²SCAN+rVV10 single point with band energies (10 atoms, 75 k-points, bands at 63 k-points): 7 s on 16 vCPUs (AMD EPYC).", "r²SCAN+rVV10 single point with band energies, 2 runs (10 atoms, 75 k-points): 8 s (bands at 24 k-points) and 15 s (bands at 18 k-points) on 4 vCPUs (AMD EPYC).", "r²SCAN+rVV10+SOC single point with band energies, 2 runs (10 atoms, 75 k-points): 10 s (bands at 12 k-points) and 11 s (with a search for the band edges over many further k-points) on 16 vCPUs (AMD EPYC).", "Together these used 16 vCPU-minutes."]}}